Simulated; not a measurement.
{"formula": "Pd8In2Te", "space_group": "P4/mmm", "property": "relaxed structure and formation energy", "method": {"name": "r²SCAN", "program": "dft", "known_error": "On alloys and other crystals with few anions or none in our tests, it missed measured formation enthalpies by 0.05 eV per atom and volumes by 1.5% on average. Its competing phases and elements may have used any of our builds. Put on one zero, their energies agreed within 0.13 meV per atom in nine of ten, but about one magnetic run in fifty ended in another state."}, "notes": ["A learned potential took the relaxation's first steps, and DFT finished it. No distortion of lower symmetry was looked for, except any that an order of spins or orbitals brings, so the crystal may be unstable against one.", "The values with spin–orbit coupling rest on a further run, with no atom moved. All the others leave it out.", "The hull is built from a list of measured and predicted phases of these elements, in the same method. Most of those were relaxed by a learned potential and then loosely by DFT, which in a few left the potential's cell as it was.", "In our tests the cohesive energies of 22 transition metals missed by 0.4 eV per atom on average, and a compound carries its elements' errors in proportion.", "The states at the Fermi level are averaged over about 0.1 eV.", "A label such as Pd1 counts that element's sites, in the structure's order.", "Our list of phases has no other structure of this formula, so none was compared."], "structure": {"cell": {"a": 4.056, "c": 11.309}, "sites": [["Pd", "2e", 0, 0.5, 0.5], ["Pd", "2g", 0, 0, 0.3267], ["Pd", "4i", 0, 0.5, 0.1535], ["In", "2h", 0.5, 0.5, 0.3293], ["Te", "1a", 0, 0, 0]], "relaxed_in": "r²SCAN", "before_relaxation": {"source": "a calculated one, made by putting other elements into a structure from the Materials Project or the Crystallography Open Database and relaxing it with the learned potential PET-OMat", "space_group": "P4/mmm", "cell": {"a": 4.113, "c": 11.297}, "sites": [["Pd", "2e", 0, 0.5, 0.5], ["Pd", "2g", 0, 0, 0.3257], ["Pd", "4i", 0, 0.5, 0.1519], ["In", "2h", 0.5, 0.5, 0.3278], ["Te", "1a", 0, 0, 0]]}}, "values": {"formation_energy_eV_per_atom": -0.47, "energy_above_hull_meV_per_atom": 0, "cohesive_energy_eV_per_atom": 4.09, "band_gap_eV": 0.0, "states_at_fermi_level_per_eV_per_atom": 0.27, "unenhanced_sommerfeld_coefficient_mJ_per_K2_per_mol_of_atoms": 0.64, "density_g_per_cm3": 10.79, "volume_Å3_per_atom": 16.91, "magnetic_order": "none", "formation_energy_with_spin_orbit_eV_per_atom": -0.464, "band_gap_with_spin_orbit_eV": 0.0, "states_at_fermi_level_with_spin_orbit_per_eV_per_atom": 0.27, "dimensions_of_bonding": 3, "is_polar": false, "nearest_neighbours_Å": {"Pd–Te": 2.67, "Pd–In": 2.8, "Pd–Pd": 2.82}, "neighbours": {"Pd1": "4 In at 2.80 Å and 8 Pd (4 at 2.82 and 4 at 2.87 Å) [cuboctahedron]", "Pd2": "8 Pd at 2.82 Å and 4 In at 2.87 Å [cuboctahedron]", "Pd3": "2 Te at 2.67 Å, 6 Pd (2 at 2.82 and 4 at 2.87 Å) and 2 In at 2.84 Å", "In": "12 Pd (4 at 2.80, 4 at 2.84 and 4 at 2.87 Å) [cuboctahedron]", "Te": "8 Pd at 2.67 Å [TePd₈ cube]"}, "shortest_distances_of_other_pairs_Å": {"In–In": 3.86}, "lowest_mixture_of_other_formulas": [{"formula": "Pd5InTe", "space_group": "P4/mmm", "share_of_atoms": 0.636, "formation_energy_eV_per_atom": -0.441, "structure_is_by_analogy": true}, {"formula": "Pd3In", "space_group": "I4/mmm", "share_of_atoms": 0.364, "formation_energy_eV_per_atom": -0.503, "structure_is_from": "the Materials Project"}], "energy_above_that_mixture_meV_per_atom": -7}, "notes_on_the_results": {"notes": ["The formation energy is relative to fcc Pd (ferromagnetic in r²SCAN, unlike the real metal; the moments lower that metal by about 10 meV per Pd atom), tetragonal In and trigonal Te.", "The relaxed crystal is itself among the listed phases, one built by analogy with a form of Pd₈In₂Se.", "No lower state came from starting with parallel spins."]}, "run_times": {"relaxation_and_ground_state": ["The learned potential PET-MAD, first guess at the structure, which DFT may not use (11 atoms): 13 s on 4 vCPUs (AMD EPYC).", "r²SCAN single point, 5 runs (11 atoms): from 9 s (196 k-points, light settings) to 25 s (432 k-points) on 4 vCPUs (AMD EPYC), summing to 79 s.", "r²SCAN relaxation (11 atoms, 196 k-points, 5 steps): 10 s on 16 vCPUs (AMD EPYC).", "r²SCAN single point with band energies (11 atoms, 256 k-points, bands at 115 k-points): 10 s on 16 vCPUs (AMD EPYC).", "r²SCAN single point with density of states (11 atoms, 147 k-points, 1,176-point k-mesh for the density of states): 10 s on 16 vCPUs (AMD EPYC).", "r²SCAN+SOC single point with density of states (11 atoms, 147 k-points, 1,176-point k-mesh for the density of states): 33 s on 16 vCPUs (AMD EPYC).", "Together these used 23 vCPU-minutes."]}}